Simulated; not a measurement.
{"material": "amorphous Ta₆₈Hf₁₈Y₁₄ oxide", "family": "amorphous high-κ oxides", "design": {"base": "Ta", "second": "Hf", "second_percent": 18, "third": "Y", "third_percent": 14, "fourth": null, "fourth_percent": 0, "nitrogen": 0}, "nominal_atomic_percent": {"Hf": 5.5, "O": 69.42, "Ta": 20.8, "Y": 4.28}, "method": "One cell of this glass, which learned potentials quenched from the melt and DFT then relaxed. One cell's values scatter about the glass's. Springs kept the hot anions from pairing. So fast a quench leaves more disorder than a real glass has, and the composition may really crystallise or unmix. VASP then calculated the cells in r²SCAN+rVV10 at one k-point, without spin. A learned potential proposes how the ions follow a strain or a field, and directions in which it slides are pinned. That can leave one cell's modulus a fifth too high. The moduli are Voigt's averages, an upper bound. Neighbours are counted within 1.32 times the cation's usual distance to its three nearest anions, and their means are over the cations. The mean bond length averages each kind of bond's median. The formation energy is from the elements' crystals and molecules, with no correction. The electrons' responses are plain r²SCAN's. The spectrum is of independent electrons on a finer mesh, with the empty bands raised by HSE06's shift. Tauc's line is fitted where α is 30,000 to 200,000 per cm, and no gap is given where it ends well below the cells' lowest transitions. The index is at 633 nm, from ε∞ in a finite field, with that spectrum's dispersion.", "check_against_measurements": {"summary": "Against measurements on dense films and bulk glasses of oxides and oxynitrides, this method's mean error, and its root-mean-square error in a change, were: density 1% low and 5% (45 cases); Young's modulus 18% low and 21% (29 cases); index 1% high and 3% (34 cases); dielectric constant κ 3% low and 37% (76 cases); Tauc gap 13% low and 23% (31 cases, and 1 with no value). Over amorphous materials of all sorts, they were 1% high and 2% for 50 bond lengths, and 1% high and 13% for 53 coordination numbers. No formation energy or thermal conductivity was compared.", "properties": {"density": {"bar": "met", "least_change_taken_as_resolved": "12%"}, "Young's modulus": {"bar": "missed, with an error in a change of 21% (23% among films), against a bar of 11% and 64% for predicting no change", "least_change_taken_as_resolved": "26%"}, "refractive index": {"bar": "missed, with an error in a change of 4.1% among films, against a bar of 3.5% and 19% for predicting no change", "least_change_taken_as_resolved": "7%"}, "dielectric constant κ": {"bar": "missed, with an error in a change of 37% (45% among films), against a bar of 15% and 90% for predicting no change", "least_change_taken_as_resolved": "57%"}, "Tauc gap": {"bar": "missed, with an error in a change of 23%, against a bar of 9% and 39% for predicting no change", "least_change_taken_as_resolved": "26%"}, "mean bond length": {"bar": "missed, with an error in a change of 2.7% among films, against a bar of 2% and 22% for predicting no change", "least_change_taken_as_resolved": "4%"}, "mean coordination number": {"bar": "missed, with an error in a change of 13% (15% among films), against a bar of 10% and 69% for predicting no change", "least_change_taken_as_resolved": "17%"}}}, "atoms_in_the_cell": {"Hf": 6, "O": 68, "Ta": 20, "Y": 4}, "density_g_per_cm3": 7.386, "youngs_modulus_gpa": 93.488, "mean_coordination": 5.7, "mean_bond_length_angstrom": 2.033, "formation_energy_ev_per_atom": -3.243, "static_dielectric_constant": 18.043, "refractive_index": 2.05, "tauc_gap_ev": 4.819, "bulk_modulus_gpa": 74.105, "shear_modulus_gpa": 36.243, "electronic_dielectric_constant": 4.046, "hse06_gap_between_levels_at_gamma_ev": 4.831, "failures": [], "structure_from_the_learned_potential": {"cubic_cell_side_angstrom": 11.138, "positions_angstrom": {"Hf": [[9.093, 6.463, 2.447], [0.915, 2.938, 6.192], [3.071, 9.749, 11.06], [7.501, 9.686, 7.78], [4.037, 0.981, 1.849], [2.526, 8.782, 8.277]], "O": [[7.518, 1.637, 4.45], [5.527, 0.286, 3.171], [10.063, 3.514, 6.36], [11.067, 7.039, 1.843], [9.792, 7.064, 4.605], [2.534, 10.913, 7.388], [3.791, 8.421, 6.788], [9.944, 1.235, 3.983], [1.339, 1.796, 4.667], [8.329, 6.931, 0.421], [1.188, 7.739, 5.004], [9.7, 6.638, 9.169], [7.327, 3.175, 7.484], [8.22, 5.445, 6.404], [8.452, 0.145, 6.725], [1.496, 7.0, 8.7], [11.136, 1.255, 6.993], [2.987, 5.742, 6.373], [10.248, 0.455, 9.36], [4.091, 7.047, 1.246], [10.188, 8.983, 10.955], [5.607, 8.659, 3.683], [7.619, 10.911, 1.056], [3.929, 7.045, 4.209], [2.983, 0.661, 0.04], [10.119, 3.685, 9.48], [0.074, 2.745, 2.26], [7.76, 1.503, 9.698], [6.962, 2.988, 1.874], [4.502, 2.516, 3.165], [6.127, 11.072, 8.129], [2.958, 2.954, 6.684], [9.23, 4.734, 3.797], [4.028, 10.101, 9.165], [4.703, 10.268, 1.184], [7.026, 7.888, 9.131], [2.068, 5.72, 2.865], [8.289, 9.901, 9.704], [5.125, 4.837, 7.929], [2.349, 0.538, 2.613], [4.223, 2.713, 0.623], [6.273, 8.271, 1.269], [4.822, 0.932, 5.959], [9.6, 1.932, 0.517], [0.78, 4.761, 5.084], [5.824, 3.628, 5.212], [1.156, 4.331, 7.852], [3.098, 4.249, 9.624], [7.128, 6.382, 2.861], [10.199, 9.859, 4.993], [4.246, 1.922, 8.918], [9.159, 8.542, 2.36], [3.412, 7.933, 10.064], [10.779, 6.415, 6.887], [1.49, 9.988, 9.7], [0.536, 5.376, 10.693], [1.687, 8.82, 1.096], [11.018, 10.735, 2.204], [7.708, 10.184, 3.739], [9.105, 8.577, 7.148], [6.438, 9.204, 6.177], [5.918, 6.458, 5.995], [1.602, 1.607, 9.069], [0.593, 9.301, 7.358], [1.353, 3.018, 0.167], [4.906, 5.061, 2.85], [5.813, 5.134, 0.159], [9.56, 4.639, 1.255]], "Ta": [[0.624, 1.198, 3.06], [2.121, 6.202, 4.632], [9.864, 5.281, 5.524], [6.474, 9.919, 2.222], [5.451, 3.926, 1.49], [8.731, 7.897, 10.101], [6.53, 4.581, 6.649], [10.803, 8.946, 1.567], [3.259, 4.445, 7.695], [0.217, 5.713, 8.814], [8.794, 0.006, 4.862], [5.324, 6.954, 2.675], [5.626, 1.815, 4.541], [10.653, 3.596, 0.141], [5.144, 8.022, 5.575], [10.59, 8.307, 6.051], [2.81, 2.429, 10.278], [0.742, 0.075, 8.324], [4.369, 0.421, 7.877], [8.735, 0.432, 10.688]], "Y": [[1.908, 6.584, 0.912], [8.917, 2.861, 2.748], [5.439, 7.133, 10.551], [9.154, 2.17, 7.97]]}}, "structure_relaxed_by_dft": {"cubic_cell_side_angstrom": 11.13, "positions_angstrom": {"Hf": [[9.095, 6.455, 2.445], [0.919, 2.934, 6.19], [3.072, 9.741, 11.054], [7.488, 9.67, 7.767], [4.037, 0.988, 1.841], [2.521, 8.765, 8.272]], "O": [[7.521, 1.64, 4.477], [5.531, 0.303, 3.165], [10.05, 3.501, 6.352], [11.059, 7.027, 1.842], [9.78, 7.067, 4.615], [2.535, 10.897, 7.381], [3.81, 8.436, 6.796], [9.951, 1.242, 3.989], [1.361, 1.796, 4.667], [8.326, 6.94, 0.419], [1.191, 7.727, 4.996], [9.704, 6.631, 9.177], [7.319, 3.164, 7.472], [8.216, 5.447, 6.41], [8.458, 0.137, 6.739], [1.516, 6.969, 8.683], [11.129, 1.259, 6.987], [2.995, 5.738, 6.351], [10.241, 0.441, 9.356], [4.079, 7.037, 1.236], [10.159, 9.015, 10.955], [5.605, 8.672, 3.667], [7.616, 10.902, 1.053], [3.921, 7.077, 4.198], [2.994, 0.66, 0.033], [10.125, 3.687, 9.451], [0.093, 2.759, 2.263], [7.751, 1.502, 9.703], [6.948, 2.986, 1.929], [4.486, 2.534, 3.154], [6.121, 11.063, 8.113], [2.971, 2.949, 6.673], [9.215, 4.732, 3.796], [4.021, 10.101, 9.166], [4.7, 10.257, 1.184], [7.009, 7.875, 9.117], [2.068, 5.698, 2.852], [8.26, 9.895, 9.69], [5.121, 4.849, 7.948], [2.356, 0.527, 2.604], [4.213, 2.723, 0.622], [6.268, 8.26, 1.262], [4.818, 0.933, 5.943], [9.593, 1.942, 0.514], [0.773, 4.759, 5.085], [5.81, 3.639, 5.21], [1.159, 4.314, 7.832], [3.077, 4.256, 9.624], [7.124, 6.369, 2.863], [10.199, 9.852, 4.989], [4.242, 1.931, 8.902], [9.15, 8.53, 2.368], [3.408, 7.929, 10.055], [10.772, 6.401, 6.89], [1.497, 9.975, 9.69], [0.528, 5.367, 10.69], [1.677, 8.812, 1.09], [10.998, 10.742, 2.196], [7.712, 10.195, 3.725], [9.115, 8.575, 7.17], [6.461, 9.198, 6.14], [5.907, 6.45, 5.991], [1.601, 1.591, 9.057], [0.607, 9.286, 7.346], [1.347, 2.996, 0.163], [4.868, 5.077, 2.879], [5.809, 5.132, 0.207], [9.555, 4.643, 1.263]], "Ta": [[0.634, 1.202, 3.063], [2.126, 6.191, 4.618], [9.859, 5.259, 5.523], [6.463, 9.919, 2.223], [5.429, 3.921, 1.54], [8.722, 7.906, 10.085], [6.523, 4.584, 6.656], [10.796, 8.946, 1.572], [3.254, 4.446, 7.691], [0.21, 5.696, 8.799], [8.788, 0.02, 4.866], [5.328, 6.96, 2.662], [5.623, 1.824, 4.532], [10.649, 3.601, 0.135], [5.139, 8.022, 5.563], [10.578, 8.292, 6.034], [2.818, 2.423, 10.267], [0.735, 0.058, 8.31], [4.36, 0.419, 7.859], [8.736, 0.424, 10.686]], "Y": [[1.905, 6.577, 0.9], [8.923, 2.855, 2.744], [5.435, 7.104, 10.529], [9.139, 2.149, 7.973]]}}, "run_times": ["melt and quench on the learned potential PET-MAD-S 1.6, 6 runs (98 to 102 atoms): 3,745 to 5,703 s each on 4 vCPUs (Intel Xeon).", "r²SCAN+rVV10 relaxation in VASP, 6 runs (98 to 102 atoms): 320 to 2,792 s each on 16 vCPUs (AMD EPYC, Intel Xeon).", "r²SCAN response to a field in VASP, 4 runs (98 to 102 atoms): 1,035 to 2,921 s each on 16 vCPUs (AMD EPYC, Intel Xeon).", "r²SCAN+rVV10 force constants in VASP, 4 runs (98 to 102 atoms): 418 to 856 s each on 16 vCPUs (AMD EPYC).", "r²SCAN+rVV10 elastic constants in VASP, 6 runs (98 to 102 atoms): 650 to 1,613 s each on 16 vCPUs (AMD EPYC, Intel Xeon).", "HSE06 levels in VASP, 4 runs (98 to 102 atoms): 186 to 432 s each on 16 vCPUs (AMD EPYC, Intel Xeon).", "r²SCAN optical spectrum in VASP, 4 runs (98 to 102 atoms): 627 to 836 s each on 16 vCPUs (AMD EPYC, Intel Xeon).", "r²SCAN response to a field in VASP (again, by damped steps, as the Born charges had missed their sum rule) (102 atoms): 5,066 s on 16 vCPUs (AMD EPYC)."]}